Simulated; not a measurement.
{"material": "amorphous SiO₂/largely crystalline HfO₂ with an oxide layer of 50% B and 50% Ra", "family": "dipole layers between amorphous silica and largely crystalline hafnia", "design": {"dopant": "Ra", "codopant": "B", "share": 50}, "added_cations_1e14_per_cm2": {"B": 3.63, "Ra": 3.63}, "method": "Learned potentials made this structure. NEP89 quenched the two films, and PET-MAD relaxed them, and then, with every mass set to 25 u, melted the middle of the stack at 5000 K, held it at 3200 K for 4.5 ps, cooled it to 1400 K in 9 ps and then to 100 K, and relaxed it. r²SCAN at 500 eV (PAW, Γ point, dipole correction) then relaxed it for up to 12 steps, towards 0.12 eV/Å. Atoms tagged 0 stayed where the potentials put them, and those tagged 2 moved as one body. The undoped stacks' and crystalline oxides' values were calculated beforehand in the DFT code, with the same PAW files. A threshold shift is the vacuum step of a blank, which is the same stack with a layer of HfO₂, less this stack's.", "check_against_measurements": "This method missed its check: for six elements, differences between mean shifts were 0.32 V off, where 0.25 was allowed and predicting no change gives 0.44. That supports a large change's direction, and not its size. The other quantities are unchecked. No measured shift was compared for B. No measured shift was compared for Ra.", "limits": "There is no silicon channel, gate metal or fixed charge, and the layer was put at the interface by hand. The potentials have no explicit long-range electrostatics. PET-MAD's energies favour large dipoles more than r²SCAN's do, so it probably exaggerates differences between layers. The slab's free faces can set its gap. The melt's height is fixed by an assumed volume for each oxide, which the added thickness mostly repeats.", "note": "This is one small glass. Its step scatters from glass to glass by 0.6 to 1.2 V, depending on the layer, so only the mean of many is a prediction. A state's shares are as the DFT code divides it among the atoms, and another division would give other shares.", "zero_of_the_shifts": "The blank only adds HfO₂ to HfO₂, which should shift nothing, yet its vacuum step lies 0.26 ± 0.05 V from that of the stack with no layer, for an unknown cause. So the zero of these shifts is unsure by about that much, and those from the blank were mostly more negative than the measured ones.", "threshold_shift_of_all_cells_V": {"mean": -0.933, "standard_error": 0.08, "cells": 128, "mean_from_the_stack_with_no_layer": -0.669}, "r2SCAN": {"vacuum_step_hafnia_less_silica_eV": 1.454, "slab_gap_eV": 2.196, "highest_filled_state_shares": {"O": 0.92, "Si": 0.0, "Hf": 0.01, "B": 0.02, "Ra": 0.05}, "lowest_empty_state_shares": {"O": 0.71, "Si": 0.28, "Hf": 0.0, "B": 0.01, "Ra": 0.01}, "threshold_shift_V": -3.315, "largest_force_left_eV_per_angstrom": 0.117, "dopants": {"B": {"effective_coordination_number": 2.57, "oxygen_bond_angstrom": 1.348, "share_of_its_oxygens_on_Si": 0.0, "share_of_its_oxygens_on_Hf": 0.6}, "Ra": {"effective_coordination_number": 5.32, "oxygen_bond_angstrom": 2.794, "share_of_its_oxygens_on_Si": 0.0, "share_of_its_oxygens_on_Hf": 0.82}}, "Si_O_Si_bridges": 48, "oxygens_on_one_Si": 0, "O_O_bonds": 0}, "structure_from_the_learned_potentials": {"cell_angstrom": [10.5, 10.5, 29.0], "elements": "O O O O Si O Si O O O O O Si O O Si Si Si O Si Si O O O Si O Si O O Si O O O Si O O O O O Si Si O O Si O O O O O Si Si O O O O O O Si Si O Si O O O Si Si O O Si O O Si O Hf Hf O O O O O O O O O O O O Hf O O Hf Hf O O O Hf Hf O O Hf O Hf Hf O Hf Hf Hf Hf O O Hf O Hf O O O O O O O O O O Hf O O O O Hf Hf Hf Hf O O O O Hf O Hf O O Hf O O O B B B O Ra Ra O O O O O Ra O B Ra O O", "tags": "010011110010000101000110111100010010000011101100100010111111000110101101212112222211122112221222111211121121112222121111211121222112122222212111111111111111111111", "positions_angstrom": [[7.958, 3.794, 7.474], [6.049, 8.444, 9.895], [5.118, 6.359, 5.174], [9.864, 5.05, 5.923], [2.892, 9.709, 9.381], [0.914, 2.88, 9.704], [3.477, 4.234, 10.749], [6.227, 10.046, 11.902], [9.252, 0.925, 7.625], [0.346, 1.408, 5.492], [4.954, 4.197, 11.408], [6.62, 9.999, 7.488], [1.799, 3.466, 8.436], [5.679, 4.941, 7.263], [5.818, 0.955, 5.315], [0.228, 7.708, 11.877], [1.825, 1.175, 6.17], [5.937, 8.468, 11.518], [1.164, 7.209, 6.381], [4.845, 2.131, 5.866], [5.746, 4.946, 5.63], [6.552, 3.62, 9.533], [6.713, 2.233, 11.732], [1.703, 10.051, 6.175], [1.699, 1.917, 10.775], [4.565, 7.762, 12.143], [8.084, 6.376, 11.595], [7.478, 4.87, 11.743], [5.318, 7.782, 7.503], [0.31, 5.913, 6.955], [3.46, 8.271, 5.829], [2.716, 2.981, 11.515], [8.858, 8.914, 8.654], [5.643, 9.071, 8.437], [2.898, 8.62, 10.566], [2.117, 8.838, 8.254], [7.311, 4.863, 5.165], [4.976, 3.59, 5.114], [1.847, 2.175, 7.458], [2.095, 8.552, 6.656], [9.412, 7.495, 9.206], [10.432, 9.238, 12.332], [7.595, 0.543, 9.809], [9.296, 1.217, 5.996], [9.178, 3.602, 13.744], [3.232, 3.893, 9.16], [4.357, 10.012, 8.755], [9.771, 6.56, 7.98], [8.277, 6.681, 10.03], [6.4, 3.652, 7.947], [5.002, 7.804, 5.903], [8.697, 2.614, 5.42], [0.16, 7.659, 10.252], [8.28, 0.032, 5.446], [10.098, 0.142, 10.041], [8.655, 0.603, 12.234], [3.076, 5.815, 10.95], [8.902, 0.028, 8.93], [7.253, 0.734, 11.396], [1.719, 7.337, 12.439], [6.719, 10.214, 5.85], [3.318, 1.574, 5.592], [5.481, 2.404, 7.376], [0.752, 1.312, 11.972], [10.121, 0.183, 11.662], [8.514, 4.124, 5.977], [2.384, 0.637, 9.997], [6.064, 8.851, 5.226], [6.465, 3.731, 11.121], [7.084, 7.515, 12.196], [1.253, 4.799, 7.687], [3.09, 7.341, 11.513], [6.323, 2.436, 22.063], [8.818, 9.436, 19.795], [7.788, 2.433, 23.455], [2.374, 4.192, 19.875], [10.083, 5.989, 18.154], [1.07, 5.936, 22.066], [1.07, 9.44, 22.062], [1.073, 2.439, 22.072], [9.046, 9.449, 21.865], [3.834, 7.69, 23.822], [7.445, 9.421, 18.012], [7.642, 0.624, 19.986], [2.416, 0.738, 19.967], [6.64, 4.181, 23.885], [3.797, 9.45, 21.866], [0.942, 0.657, 18.486], [4.877, 2.351, 18.11], [3.832, 4.188, 23.832], [5.21, 7.684, 22.356], [7.792, 5.933, 23.454], [7.405, 6.058, 18.182], [1.395, 7.688, 23.875], [9.048, 2.437, 21.873], [5.204, 0.686, 22.355], [6.299, 4.178, 18.236], [0.678, 4.192, 16.243], [7.646, 7.74, 19.997], [10.454, 0.689, 22.357], [4.926, 0.748, 20.22], [6.152, 7.655, 18.614], [3.5, 9.442, 19.791], [6.645, 7.684, 23.881], [3.529, 5.907, 19.707], [6.146, 0.704, 18.6], [7.793, 9.438, 23.451], [3.536, 2.48, 19.712], [0.98, 8.206, 16.363], [10.184, 0.727, 20.209], [2.542, 5.936, 23.451], [6.32, 9.435, 22.066], [2.541, 2.437, 23.46], [9.08, 4.188, 23.829], [2.414, 7.656, 19.951], [1.388, 0.686, 23.884], [10.193, 4.194, 20.13], [4.883, 6.017, 18.128], [10.131, 9.455, 18.339], [7.682, 4.186, 19.796], [9.079, 0.685, 23.83], [10.186, 7.66, 20.199], [4.915, 4.179, 20.103], [8.811, 5.95, 19.75], [6.637, 0.686, 23.881], [0.942, 0.244, 16.371], [3.83, 0.689, 23.828], [1.392, 4.19, 23.886], [10.457, 7.689, 22.353], [8.803, 2.424, 19.753], [0.939, 7.745, 18.46], [10.456, 4.185, 22.361], [4.922, 7.628, 20.23], [9.047, 5.939, 21.869], [9.084, 7.69, 23.822], [3.8, 5.934, 21.869], [2.541, 9.441, 23.45], [3.797, 2.441, 21.874], [5.204, 4.182, 22.36], [2.131, 5.974, 18.073], [6.321, 5.932, 22.07], [0.929, 4.204, 18.389], [4.934, 9.428, 18.354], [7.4, 2.304, 18.185], [6.398, 8.146, 16.361], [10.36, 3.964, 13.8], [6.742, 9.41, 16.749], [1.521, 9.481, 16.02], [6.395, 0.168, 16.35], [8.458, 6.211, 15.814], [8.534, 1.911, 15.857], [2.179, 9.456, 18.266], [9.534, 6.655, 12.38], [2.959, 4.31, 15.384], [2.701, 9.506, 15.338], [1.082, 4.353, 13.889], [3.438, 1.57, 15.756], [2.138, 2.424, 18.071], [1.65, 4.292, 15.311], [3.529, 6.987, 15.77], [6.905, 4.17, 16.347], [10.086, 2.402, 18.168]]}, "structure_after_r2SCAN": {"cell_angstrom": [10.5, 10.5, 29.0], "elements": "O O O O Si O Si O O O O O Si O O Si Si Si O Si Si O O O Si O Si O O Si O O O Si O O O O O Si Si O O Si O O O O O Si Si O O O O O O Si Si O Si O O O Si Si O O Si O O Si O Hf Hf O O O O O O O O O O O O Hf O O Hf Hf O O O Hf Hf O O Hf O Hf Hf O Hf Hf Hf Hf O O Hf O Hf O O O O O O O O O O Hf O O O O Hf Hf Hf Hf O O O O Hf O Hf O O Hf O O O B B B O Ra Ra O O O O O Ra O B Ra O O", "tags": "010011110010000101000110111100010010000011101100100010111111000110101101212112222211122112221222111211121121112222121111211121222112122222212111111111111111111111", "positions_angstrom": [[7.958, 3.794, 7.474], [6.054, 8.447, 9.881], [5.118, 6.359, 5.174], [9.864, 5.05, 5.923], [2.892, 9.709, 9.391], [0.903, 2.876, 9.68], [3.472, 4.244, 10.74], [6.195, 10.062, 11.874], [9.252, 0.925, 7.625], [0.346, 1.408, 5.492], [4.946, 4.203, 11.385], [6.62, 9.999, 7.488], [1.799, 3.466, 8.436], [5.679, 4.941, 7.263], [5.818, 0.955, 5.315], [0.234, 7.708, 11.866], [1.825, 1.175, 6.17], [5.932, 8.474, 11.514], [1.164, 7.209, 6.381], [4.845, 2.131, 5.866], [5.746, 4.946, 5.63], [6.541, 3.625, 9.522], [6.695, 2.236, 11.695], [1.703, 10.051, 6.175], [1.686, 1.913, 10.761], [4.573, 7.744, 12.111], [8.086, 6.379, 11.587], [7.459, 4.887, 11.716], [5.318, 7.782, 7.503], [0.31, 5.913, 6.955], [3.46, 8.271, 5.829], [2.724, 2.964, 11.456], [8.858, 8.914, 8.654], [5.643, 9.071, 8.437], [2.908, 8.618, 10.555], [2.117, 8.838, 8.254], [7.311, 4.863, 5.165], [4.976, 3.59, 5.114], [1.847, 2.175, 7.458], [2.095, 8.552, 6.656], [9.412, 7.495, 9.214], [10.428, 9.24, 12.304], [7.584, 0.54, 9.792], [9.296, 1.217, 5.996], [9.379, 3.74, 13.468], [3.226, 3.908, 9.137], [4.357, 10.012, 8.755], [9.771, 6.56, 7.98], [8.28, 6.671, 10.014], [6.4, 3.652, 7.947], [5.002, 7.804, 5.903], [8.697, 2.614, 5.42], [0.167, 7.666, 10.234], [8.28, 0.032, 5.446], [10.097, 0.149, 10.028], [8.641, 0.594, 12.206], [3.072, 5.822, 10.915], [8.896, 0.026, 8.939], [7.237, 0.738, 11.387], [1.717, 7.337, 12.41], [6.719, 10.214, 5.85], [3.318, 1.574, 5.592], [5.481, 2.404, 7.376], [0.738, 1.317, 11.947], [10.111, 0.184, 11.655], [8.514, 4.124, 5.977], [2.368, 0.636, 9.971], [6.064, 8.851, 5.226], [6.459, 3.742, 11.118], [7.102, 7.542, 12.15], [1.253, 4.799, 7.687], [3.089, 7.34, 11.512], [6.647, 2.384, 21.779], [9.144, 9.387, 19.516], [8.112, 2.382, 23.172], [2.7, 4.14, 19.593], [10.424, 5.934, 17.882], [1.394, 5.885, 21.782], [1.395, 9.389, 21.779], [1.397, 2.388, 21.789], [9.37, 9.398, 21.581], [4.158, 7.638, 23.538], [7.764, 9.383, 17.731], [7.968, 0.564, 19.724], [2.744, 0.688, 19.668], [6.964, 4.13, 23.601], [4.121, 9.399, 21.582], [1.273, 0.6, 18.197], [5.214, 2.304, 17.837], [4.157, 4.136, 23.548], [5.534, 7.633, 22.072], [8.117, 5.881, 23.17], [7.745, 6.011, 17.936], [1.72, 7.637, 23.591], [9.373, 2.385, 21.59], [5.528, 0.635, 22.071], [6.652, 4.131, 17.968], [0.899, 4.147, 15.907], [7.974, 7.702, 19.731], [10.778, 0.638, 22.074], [5.252, 0.701, 19.935], [6.494, 7.6, 18.339], [3.836, 9.392, 19.508], [6.97, 7.632, 23.597], [3.868, 5.849, 19.42], [6.487, 0.665, 18.327], [8.117, 9.386, 23.168], [3.871, 2.432, 19.422], [1.313, 8.152, 16.071], [10.516, 0.67, 19.917], [2.867, 5.885, 23.168], [6.644, 9.384, 21.782], [2.865, 2.386, 23.176], [9.404, 4.136, 23.545], [2.746, 7.6, 19.661], [1.713, 0.635, 23.6], [10.537, 4.14, 19.84], [5.223, 5.968, 17.851], [10.463, 9.395, 18.06], [8.028, 4.136, 19.535], [9.404, 0.634, 23.546], [10.52, 7.609, 19.912], [5.242, 4.132, 19.826], [9.146, 5.902, 19.475], [6.961, 0.635, 23.597], [1.279, 0.179, 16.081], [4.155, 0.638, 23.544], [1.716, 4.139, 23.603], [10.782, 7.638, 22.069], [9.139, 2.37, 19.476], [1.277, 7.69, 18.182], [10.781, 4.134, 22.077], [5.254, 7.574, 19.943], [9.371, 5.887, 21.585], [9.409, 7.639, 23.538], [4.124, 5.882, 21.585], [2.866, 9.389, 23.166], [4.122, 2.39, 21.59], [5.529, 4.131, 22.076], [2.469, 5.91, 17.783], [6.645, 5.88, 21.786], [1.269, 4.143, 18.112], [5.263, 9.376, 18.078], [7.738, 2.253, 17.941], [6.71, 8.115, 16.079], [10.564, 4.099, 13.474], [7.039, 9.377, 16.478], [1.842, 9.424, 15.695], [6.704, 0.136, 16.074], [8.91, 6.165, 15.656], [8.926, 1.956, 15.652], [2.516, 9.398, 17.978], [9.536, 6.664, 12.35], [3.187, 4.259, 15.015], [2.983, 9.449, 14.952], [1.283, 4.483, 13.562], [3.822, 1.467, 15.566], [2.472, 2.381, 17.782], [1.884, 4.276, 14.994], [3.893, 6.978, 15.598], [7.287, 4.122, 16.108], [10.426, 2.347, 17.892]]}, "run_times": ["melt and quench of 2 cells with the learned potential PET-MAD, 64 runs (162 atoms): 3,363 to 5,382 s each on 4 vCPUs (AMD EPYC).", "r²SCAN relaxation, 128 runs (162 atoms): 277 to 1,927 s each on 16 vCPUs (AMD EPYC, Intel Xeon).", "HSE06 single point, 4 runs (162 atoms): 402 to 919 s each on 16 vCPUs (AMD EPYC, Intel Xeon)."]}